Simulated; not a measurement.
{"title": "Diffusion of V through Ta₂N, by Ta vacancies", "series": ["Guests in Ta₂N, on the Ta site", "V in conducting nitrides, on a metal's site"], "method": "Plane-wave PAW DFT in our DFT code, in a neutral periodic cell of the ideal crystal, of fixed size, at 0 K, with no zero-point energy or spin–orbit coupling. The learned potential PET-OMat-S 1.0 proposed starting structures, and gives none of the values. r²SCAN relaxed them with quicker settings: a 2×2×2 k-mesh, a smearing of 0.2 eV, coarser grids, larger cores for a host's late metals, and plane waves that fade out around 390 eV. r²SCAN's energies are single points at those structures, on a 6×6×6 mesh (interpolated from a coarser one) with that cutoff at 510 eV and a search for lower electronic and magnetic states, and are extrapolated from a smearing of 0.1 eV to none. PBEsol, RPBE and optB86b-vdW gave single points on the coarse mesh, with spin only where r²SCAN has moments and with those structures stretched to each one's own lattice, and take r²SCAN's correction for the mesh. Tantalum has 13 valence electrons.", "search": "The potential found 28 forms and tried 108 paths between them. r²SCAN then made 21 relaxations, screened the saddles that could matter by single points, and made 14 climbing-image elastic bands, from bent starts. No saddle's vibrations were calculated. The search allows one vacancy, within 5.5 Å of the guest, and at most one host atom on a wrong site, so it leaves out clusters of vacancies. This is diffusion through the perfect lattice, while in a real film grain boundaries are often much faster.", "definitions": "The migration barrier is the highest saddle of the lowest path found on which the guest can travel without end, over the defect's lowest form. The pair has to travel as a whole, so the vacancy must also get round the guest, or leave it and come back. A binding energy is positive where the two attract. The activation energies are the highest saddle over the lone guest on its site, with and without the cost of making the vacancy, and hold at low temperature while few guests are paired. But where a vacancy costs less than the binding energy, most guests on these sites are paired in equilibrium, so the one with equilibrium vacancies counts from the pair, and equals the migration barrier. Clusters aren't allowed for. A guest that prefers another sort of site has to pay that difference too. A removed host atom goes to a reservoir at either of two limits. Each is where the host meets that pure element (body-centred cubic Ta; N₂ gas) or, if that comes first, where the other element's vacancies cost nothing. Each method has its own limits, which are named as in r²SCAN. These are outer bounds, which ignore antisites, the host's other compounds and any that the guest would form. A relaxation volume is by how much the defect would swell the crystal at a fixed shape (which the bulk modulus also assumes), and directions are on the conventional cell's three axes.", "known_errors": "Against measurements, the main method's activation energies with equilibrium vacancies, taken at a pure element's chemical potential or midway between the two and not at these records' narrower limits, were 51% off on average (2.25 eV, and at worst 101% too high, for Mo in MoSi₂) for 10 cases in TiC, ZrC, NbC, NiAl, MoSi₂, TiSi₂, CoSi₂ and TiN, and 9 were too high. That misses our mark for the values. The other functionals erred alike. The cell's size and the search's limits explain a part. The rest, which wasn't tested, is probably that real samples are off stoichiometry, and diffuse by clusters of defects or along boundaries. So diffusion in a real film may be many decades faster. The barrier wasn't checked apart from the other terms. In tests, a final mesh 1.6 times as dense moved 9 barriers by 0.01 eV on average (0.4% of their size, and 0.03 eV at most), and 21 vacancies' formation energies by 0.03 eV on average (1.4% of their size, and 0.13 eV at most). Cells of twice the size moved 14 barriers by 0.09 eV on average (3.0% of their size, and 0.39 eV at most), and 12 vacancies' formation energies by 0.07 eV on average (2.3% of their size, and 0.29 eV at most). VASP in our DFT code's place moved 7 barriers by 0.01 eV on average (0.3% of their size, and 0.02 eV at most), and 4 vacancies' formation energies by 0.01 eV on average (0.3% of their size, and 0.02 eV at most). The search can miss a lower path or form. Of 53 routes that a test searched again, twice as hard and with other potentials, 4 ended with a saddle or a resting form over 0.1 eV lower, and 2 with one that much higher, by up to 23% of the barrier. Binding energies are less sure in proportion. The denser mesh moved 7 of them by 0.03 eV on average (9% of their size, and 0.06 eV at most), and the larger cells moved 10 by 0.04 eV (10%, and 0.14 eV at most).", "host": {"name": "Ta₂N", "structure": "ε-Fe₂N type, a hexagonal metal with half its octahedral holes filled", "space_group": "P-31m (162)", "r²SCAN lattice constants, Å": [5.29, 5.29, 4.931], "r²SCAN bulk modulus, GPa": 298, "supercell": "108 sites, at least 11.67 Å from their images", "formation energy, eV per atom": {"r²SCAN": -1.03, "PBEsol": -1.06, "RPBE": -0.78, "optB86b-vdW": -1.03}, "r²SCAN mean Bader charges, e": {"Ta": 0.93, "N": -1.86}, "r²SCAN chemical potentials, in eV from the pure elements'": {"Ta-rich": {"Ta": 0.0, "N": -3.09}, "N-rich": {"Ta": -1.54, "N": 0.0}}}, "values": {"migration barrier, eV": {"r²SCAN": 3.55, "PBEsol": 3.57, "RPBE": 3.4, "optB86b-vdW": 3.45}, "vacancy's formation energy, eV": {"against pure Ta": {"r²SCAN": 2.55, "PBEsol": 2.77, "RPBE": 2.24, "optB86b-vdW": 2.67}, "Ta-rich": {"r²SCAN": 2.55, "PBEsol": 2.77, "RPBE": 2.24, "optB86b-vdW": 2.67}, "N-rich": {"r²SCAN": 1.0, "PBEsol": 1.18, "RPBE": 1.06, "optB86b-vdW": 1.12}}, "activation energy with equilibrium vacancies, eV": {"Ta-rich": {"r²SCAN": 5.94, "PBEsol": 6.16, "RPBE": 5.47, "optB86b-vdW": 5.94}, "N-rich": {"r²SCAN": 4.39, "PBEsol": 4.57, "RPBE": 4.29, "optB86b-vdW": 4.4}}, "binding energy of the lowest pair, eV": {"r²SCAN": 0.16, "PBEsol": 0.18, "RPBE": 0.17, "optB86b-vdW": 0.17}, "activation energy at a fixed concentration of vacancies, eV": {"r²SCAN": 3.39, "PBEsol": 3.39, "RPBE": 3.23, "optB86b-vdW": 3.28}, "r²SCAN binding energy of a pair 5.29 Å apart, partly with the quicker settings, eV": -0.01, "the path's highest hop that moves the guest": {"in which": "the guest moves 3.06 Å", "its top over the lowest pair, eV": {"r²SCAN": 2.84, "PBEsol": 3.1, "RPBE": 2.8, "optB86b-vdW": 2.96}}, "directions": "That barrier is for travel within the (0 0 1) plane or any equivalent. A vacancy that goes further than 5.5 Å from the guest wasn't tried, and might open more directions at that barrier.", "migration barrier in all three dimensions (an upper bound), eV": {"r²SCAN": 3.89, "PBEsol": 3.89, "RPBE": 3.73, "optB86b-vdW": 3.77}, "agreement": "r²SCAN, PBEsol, RPBE and optB86b-vdW put the migration barrier from 3.40 to 3.57 eV, a spread of 5% of r²SCAN's value."}, "rates": {"about": "Each is log₁₀ of a rate in s⁻¹, as ν exp(−E/kT) with that functional's energy. ν is 3.1 THz, the frequency in a sine-shaped well of the limiting hop's r²SCAN height, length and mass. That leaves out the entropy and the number of equivalent hops, which can add two or more decades, and an error of 0.1 eV is 0.75 decades at 400 °C.", "one pair's passages over the highest saddle": {"100 °C": {"r²SCAN": -35.5, "PBEsol": -35.7, "RPBE": -33.5, "optB86b-vdW": -34.1}, "400 °C": {"r²SCAN": -14.1, "PBEsol": -14.2, "RPBE": -13.0, "optB86b-vdW": -13.3}, "800 °C": {"r²SCAN": -4.2, "PBEsol": -4.3, "RPBE": -3.5, "optB86b-vdW": -3.7}}}, "the lowest form, in r²SCAN": {"form": "The guest is on a site of Ta, 0.18 Å from its centre. Empty site: Ta (3.2 Å from the guest).", "guest's nearest atoms' distances, Å": {"N": [2.07, 2.07, 2.07]}, "guest's Bader charge, e": 0.91, "guest's Bader volume, Å³": 12.4, "guest's moment, μB": 0.0, "relaxation volume, Å³": -7.8, "atoms around the guest (x y z from it, Å)": "N -0.93 -1.50 -1.07; N -0.93 1.50 -1.07; N 1.58 0.00 1.35; Ta 0.81 -1.52 -2.33; Ta 0.81 1.52 -2.33; Ta -1.82 0.00 -2.33; Ta 2.54 -1.51 0.16; Ta 2.54 1.51 0.16; Ta -0.09 -3.02 0.17; Ta -0.09 3.03 0.17; Ta -2.67 -1.49 0.23; Ta -2.67 1.49 0.23; Ta 0.72 -1.52 2.58; Ta 0.72 1.53 2.58"}, "the highest saddle, in r²SCAN": {"on a hop in which": "an atom of Ta moves 2.98 Å", "that atom's nearest atoms' distances, Å": {"N": [2.03, 2.24, 2.46], "V": [2.57], "Ta": [2.57]}, "guest's nearest atoms' distances, Å": {"N": [2.06, 2.07, 2.15], "Ta": [2.57]}, "guest's Bader charge, e": 0.9, "guest's Bader volume, Å³": 10.9, "guest's moment, μB": 0.0, "relaxation volume, Å³": -4.9, "atoms around the guest (x y z from it, Å)": "N 1.71 -0.22 1.12; N -0.81 1.41 -1.27; N -0.69 -1.67 -1.18; Ta 1.27 -2.23 0.21; Ta 0.89 1.40 2.37; Ta 0.06 2.93 -0.03; Ta -2.58 1.41 -0.02; Ta 2.67 1.31 -0.03; Ta -2.48 -1.66 -0.03; Ta -1.72 -0.12 2.43; Ta -1.67 -0.12 -2.49; Ta 0.94 1.36 -2.52; Ta 0.93 -1.70 -2.55; Ta 0.98 -1.51 2.67"}, "path": {"about": "Energies here are r²SCAN's with the quicker settings, over form A, which is the lowest with the final ones. These hops can be repeated without end, and each round advances the guest by 4.58 Å along [1 2 0] on average.", "forms": {"A": {"energy, eV": 0.0, "form": "The guest is on a site of Ta, 0.18 Å from its centre. Empty site: Ta (3.2 Å from the guest)."}, "B": {"energy, eV": 0.19, "form": "The guest is on a site of Ta, 0.07 Å from its centre. Empty site: Ta (3.1 Å from the guest)."}, "C": {"energy, eV": 0.29, "form": "The guest is on a site of Ta, 0.09 Å from its centre. Empty site: Ta (3.0 Å from the guest)."}, "D": {"energy, eV": 0.23, "form": "The guest is on a site of Ta, 0.04 Å from its centre. Empty site: Ta (3.0 Å from the guest)."}, "E": {"energy, eV": 0.09, "form": "The guest is on a site of Ta, 0.06 Å from its centre. Empty site: Ta (4.3 Å from the guest)."}, "F": {"energy, eV": 0.37, "form": "The guest is on a site of Ta, 0.05 Å from its centre. Empty site: Ta (3.0 Å from the guest)."}}, "hops": [{"from": "A", "to": "B", "in which": "an atom of Ta moves 2.83 Å", "top, eV": 2.81}, {"from": "B", "to": "C", "in which": "the guest moves 3.06 Å", "top, eV": 2.8}, {"from": "C", "to": "D", "in which": "an atom of Ta moves 2.98 Å", "top, eV": 3.52}, {"from": "D", "to": "E", "in which": "an atom of Ta moves 2.82 Å", "top, eV": 3.28}, {"from": "E", "to": "D", "in which": "an atom of Ta moves 2.82 Å", "top, eV": 3.28}, {"from": "D", "to": "C", "in which": "an atom of Ta moves 2.98 Å", "top, eV": 3.52}, {"from": "C", "to": "B", "in which": "the guest moves 3.06 Å", "top, eV": 2.8}, {"from": "B", "to": "A", "in which": "an atom of Ta moves 2.83 Å", "top, eV": 2.81}, {"from": "A", "to": "F", "in which": "an atom of Ta moves 2.96 Å", "top, eV": 3.12}, {"from": "F", "to": "F", "in which": "the guest moves 2.91 Å", "top, eV": 2.37}, {"from": "F", "to": "A", "in which": "an atom of Ta moves 2.96 Å", "top, eV": 3.12}]}, "run_times": ["r²SCAN relaxation of the perfect supercell, in our DFT code (108 atoms): 62 s on 16 vCPUs (AMD EPYC).", "r²SCAN single points at the full cutoff, on the fine mesh with a search for lower electronic states, and on the coarse mesh, in our DFT code, 2 runs (107 to 108 atoms): 356 to 373 s each on 32 vCPUs (AMD EPYC).", "single points in PBEsol, RPBE, optB86b-vdW, in our DFT code, 2 runs (107 to 108 atoms): 112 to 140 s each on 8 vCPUs (AMD EPYC).", "relaxations of a reference crystal or molecule in each functional, in our DFT code, 8 runs (1 to 9 atoms): 5 to 60 s each on 8 vCPUs (AMD EPYC).", "a search for forms and paths with the learned potential PET-OMat-S 1.0, which only proposes structures (107 atoms): 729 s on 8 vCPUs (Intel Xeon).", "a stretch of the search for the lowest path, which is many r²SCAN relaxations and elastic bands, in our DFT code (107 atoms): 975 s on one H100.", "r²SCAN single points at the full cutoff, on the fine mesh with a search for lower electronic states, and on the coarse mesh, in our DFT code, 8 runs (107 to 108 atoms): 33 to 81 s each on one H100.", "single points in PBEsol, RPBE, optB86b-vdW, in our DFT code, 2 runs (107 to 108 atoms): 25 to 110 s each on one H100.", "a search for single sites' forms with the learned potential PET-OMat-S 1.0, which only proposes structures, 2 runs (107 to 108 atoms): 72 to 506 s each on 4 vCPUs (AMD EPYC).", "r²SCAN relaxations of one site, in our DFT code, 2 runs (107 to 108 atoms): 264 to 441 s each on 8 vCPUs (AMD EPYC, AMD EPYC 9755)."]}